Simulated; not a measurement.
{"formula": "ZnWO4", "space_group": "P2/c", "property": "the elastic constants, and the bulk, shear and Young's moduli", "method": {"name": "small strains, starting from the crystal as relaxed in vdW-DF3-opt2", "program": "VASP 6.6.1", "run_in": "vdW-DF3-opt2", "as_run": ["VASP strained the relaxed crystal, in vdW-DF3-opt2."], "in_general": "The cell is strained slightly along each independent direction, its atoms are relaxed, and the elastic constants are read from the stresses, in the ground state's own method and magnetic order. The moduli are Hill's means for a dense polycrystal at 0 K. They say how a perfect crystal gives at first, and nothing of when it yields or breaks. Our DFT code, VASP or ABINIT gives the forces and stresses, and our own scripts fit the constants to them. Outside our DFT code they also relax the atoms, and they correct VASP's stress for its cutoff."}, "notes": ["VASP strained the relaxed crystal, in vdW-DF3-opt2."], "structure": {"cell": {"a": 4.683, "b": 5.744, "c": 4.935, "beta": 90.58}, "sites": [["Zn", "2e", 0, 0.1792, 0.25], ["W", "2f", 0.5, 0.6816, 0.25], ["O", "4g", 0.2432, 0.1235, 0.5969], ["O", "4g", 0.2827, 0.3947, 0.0645]], "relaxed_in": "vdW-DF3-opt2", "starting_structure": "a measured one from the Crystallography Open Database"}, "values": {"bulk_modulus_in_GPa": 152, "shear_modulus_in_GPa": 54, "Young's_modulus_in_GPa": 145}, "notes_on_the_results": {"notes": ["Elastic constants in GPa (atoms relaxed under strains of about 1%, x along a and y in the plane of a and b): C₁₁ = 224, C₁₂ = 108, C₁₃ = 118, C₂₂ = 205, C₂₃ = 115, C₃₃ = 281, C₄₄ = 67.0, C₅₅ = 69.7, C₆₆ = 27.4, C₁₅ = 12.7, C₂₅ = 11.5, C₃₅ = 8.2, C₄₆ = −2.5.", "A polycrystal, by Hill's mean: bulk modulus 152 GPa, shear modulus 53.9 GPa, Young's modulus 145 GPa, Poisson's ratio 0.34."]}, "run_times": {"this_calculation": ["The learned potential PET-OMat, finite-difference Hessian to precondition DFT's relaxation, 9 runs (12 atoms): 9 to 11 s each on 4 vCPUs, summing to 88 s.", "VASP, vdW-DF3-opt2 relaxation in a fixed cell for the elastic constants, 9 runs (12 atoms, 150 k-points): from 2.4 min (2 steps) to 8.4 min (5 steps) on 16 vCPUs, summing to 53 min.", "Together these used 14 vCPU-hours."]}}